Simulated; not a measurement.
{"formula": "Rb2SeI2Cl4", "space_group": "I4/m", "property": "refractive index and optical absorption", "method": {"name": "r²SCAN+rVV10 by independent particles, moved to HSE06's gap, without excitons, local fields, phonons or spin–orbit coupling", "program": "dft", "known_error": "In our tests on 54 crystals with direct gaps over 1.2 eV, it missed the refractive index measured below the gap by 3% on average, while Abbe numbers were about a quarter too high, and absorption near the edge was often only half the measured."}, "notes": ["The onsets share the error of HSE06's gap. In our tests on 150 semiconductors to which it gave 1 to 4 eV, HSE06 missed the measured gap by 0.3 eV on average, and was up to about 1 eV too narrow in ionic ones.", "Coordinates of k are in the reciprocal axes of the conventional cell.", "The remaining notes are on the crystal's structure and ground state.", "The gap of a halide in r²SCAN+rVV10 is typically 25 to 35% too narrow, by our tests.", "With spin–orbit coupling a gap in r²SCAN+rVV10 is usually too narrow, so it needn't be nearer the real one than the gap without."], "caution": "Some of these results are doubtful; see the notes after them.", "structure": {"cell": {"a": 7.555, "c": 10.117}, "sites": [["Rb", "4d", 0, 0.5, 0.25], ["Se", "2a", 0, 0, 0], ["I", "4e", 0, 0, 0.2762], ["Cl", "8h", 0.2048, 0.2466, 0]], "relaxed_in": "r²SCAN+rVV10", "starting_structure": "a calculated one, made by putting other elements into a structure from the Materials Project or the Crystallography Open Database and relaxing it with the learned potential PET-OMat"}, "values": {"refractive_index_at_long_wavelengths": 2.36, "electronic_permittivity": 5.57, "refractive_index_at_589_nm": 2.91, "refractive_index_at_589_nm_by_polarisation": {"across c": 2.39, "along c": 3.74}, "birefringence_at_long_wavelengths": 0.548, "birefringence_at_589_nm": 1.35, "abbe_number": null, "onset_of_direct_absorption_at_1_per_μm_eV": 2.34, "onset_above_band_gap_eV": 0.34, "onset_of_direct_absorption_at_10_per_μm_eV": 2.4, "direct_absorption_at_589_nm_per_μm": 0, "efficiency_of_an_ideal_solar_cell_0.5_μm_thick_by_direct_absorption_percent": 12.9}, "ground_state": {"method": "r²SCAN+rVV10", "program": "dft", "energy_above_hull_meV_per_atom": 37, "magnetic_order": "none"}, "notes_on_the_results": {"notes": ["Every transition is moved up by 0.41 eV, which makes the least direct gap 2.34 eV, as in HSE06. The band gap in HSE06 is 2.00 eV, and without phonons nothing is absorbed between the two.", "The transition across r²SCAN+rVV10's least direct gap, at the zone-boundary point k = (0.5, 0, 0.5), is allowed: its Kane energy 2|p|²/m is 3.40 eV, as a mean over polarisations (0.83 across c and 8.5 along c). That is summed over the 2 transitions within about 0.03 eV of the lowest. Another strong transition lies only 0.09 eV higher, and isn't counted.", "The polarisations' onsets lie close together: their spread, from where one reaches 1 per μm to where all do, is 0.02 eV.", "Up to 9 eV, the mean ε₂, smoothed by 0.1 eV, has peaks of 9.8 at 2.6 eV, 8.3 at 3.8 eV, 4.0 at 4.8 eV and 3.6 at 5.9 eV.", "The mean index rises by 0.9760 from 656 to 486 nm, for an Abbe number of 2.0, which doesn't count, since the crystal absorbs at or near those wavelengths.", "Sunlight (AM1.5G) offers 14.5 mA/cm² above the band gap of 2.00 eV, of which a film 500 nm thick on a mirror, with no reflection at its front, absorbs 8.3 by direct transitions. With only the radiative loss of a perfect absorber with that gap, a film's efficiency would be 12.9%. With so indirect a gap a real film also absorbs with a phonon's help, as silicon does, and could be far more efficient.", "Spin–orbit coupling, which is left out, narrows the least direct gap by 0.22 eV, and may move the onsets by as much."]}, "run_times": {"this_property": ["HSE06 single point with band energies (9 atoms, 3×3×3 k-mesh, bands at 5 k-points): 10 s on 16 vCPUs (Intel Xeon).", "r²SCAN+rVV10 single point with independent-particle optics (9 atoms, 4×4×4 k-mesh, 99 bands, k·p interpolation between the k-points): 25 s on 4 vCPUs (Intel Xeon).", "r²SCAN+rVV10 single point with independent-particle optics (9 atoms, 4×4×4 k-mesh, 1 k-point for the optics, 18 empty bands): 17 s on 4 vCPUs (Intel Xeon).", "Together these used 5.5 vCPU-minutes."]}}